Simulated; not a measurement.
{"formula": "Mg5SeS4", "space_group": "I4/mmm", "property": "point defect", "of": {"defect": "interstitial S"}, "method": {"name": "r²SCAN supercell at one k-point, searched from several starting structures in PBEsol, corrected for its size, and set against HSE06's band edges", "program": "VASP 6.6.1, with our DFT code for the band edges and the permittivity, and pydefect 0.10.1 for the correction", "known_error": "This sort of defect wasn't checked systematically, but donors' levels deeper than 0.1 eV were 0.4 eV from measured ones on average, and anion vacancies' 0.6 eV; formation energies were 0.5 eV off for Schottky and Frenkel pairs, nearly all in halides, and a like calculation of neutral oxygen vacancies was 0.8 eV off."}, "notes": ["Charges from +2 to −2 were calculated, in a supercell of 90 atoms whose images lie 11.2 Å apart. There, at one mean-value k-point, away from Γ, VASP relaxed 16 defect structures with PBEsol, and then, with r²SCAN, the best at each charge that the defect held. A relaxation stops, often at its first step in the second functional, once it is predicted to gain under 4 meV more in the first or 8 meV in the second, and that gain is counted. One that runs out of steps may have up to 50 meV left. The size correction (after Kumagai and Oba) uses a static permittivity of 15.5 to 15.9 by axis.", "Aligned by the mean electrostatic potential, HSE06's valence-band top lies 0.40 eV below r²SCAN's, and its conduction-band bottom 0.07 eV below r²SCAN's, whose gap is 3.19 eV with the supercell's settings. Unless it is said below, a deep level stays put while those edges move, so its depth changes by that edge's shift.", "The remaining notes are on the crystal's structure and ground state.", "The gap in r²SCAN is typically 20 to 30% too narrow, by our tests."], "caution": "Some of these results are doubtful; see the notes after them.", "values": {"host_band_gap_eV": 3.51, "stable_charges": [2, 1, 0], "transition_levels": [{"charges": "+2/+1", "above_valence_band_eV": 0.23, "below_conduction_band_eV": 3.29}, {"charges": "+1/0", "above_valence_band_eV": 0.81, "below_conduction_band_eV": 2.71}], "formation_energy_with_fermi_level_at_valence_band_top_eV": {"+2": 1.58, "+1": 1.81, "0": 2.62, "-1": 6.38, "-2": 9.77}, "formation_energy_with_fermi_level_in_mid_gap_eV": 2.62, "growth_for_these_energies": {"favours_the_defect": "most", "chemical_potentials_from_elements_at_0_K_eV": {"S": -0.44}, "in_equilibrium_with": ["the phases into which the crystal would decompose, in its place", "solid MgS from the Materials Project", "solid MgSe from the Materials Project", "solid MgSe₂ from the Materials Project"]}, "opposite_growth": {"chemical_potentials_from_elements_at_0_K_eV": {"S": -3.35}, "in_equilibrium_with": ["the phases into which the crystal would decompose, in its place", "elemental Mg", "solid MgS from the Materials Project"], "adds_to_formation_energy_eV": 2.91}, "unpaired_electrons": {"+2": 0, "+1": 1, "0": 0}, "capture_of_a_carrier": {"charge_before": 1, "captures": "electron", "zero_phonon_line_eV": 2.71, "relaxation_energy_eV": 0.33, "mean_phonon_energy_meV": null, "huang_rhys_factor": null, "classical_barrier_to_nonradiative_capture_eV": null, "emission_peak_if_radiative_eV": 2.38, "emission_width_at_300_K_eV": 0.37}}, "structure": {"cell": {"a": 3.722, "c": 26.274}, "sites": [["Mg", "2a", 0, 0, 0], ["Mg", "4e", 0, 0, 0.2003], ["Mg", "4e", 0, 0, 0.3964], ["Se", "2b", 0, 0, 0.5], ["S", "4e", 0, 0, 0.1018], ["S", "4e", 0, 0, 0.2989]], "relaxed_in": "r²SCAN", "starting_structure": "a calculated one from the Alexandria database"}, "ground_state": {"method": "r²SCAN", "program": "our DFT code", "energy_above_hull_meV_per_atom": 13, "magnetic_order": "none"}, "notes_on_the_results": {"notes": ["No negative state was found to be stable in the gap (though the crossing (0/−2) lies only 0.06 eV inside the conduction band).", "At a charge of 0, it has 1 S at 1.99 Å and 3 Mg at 2.41 Å, and one S atom has moved 1.0 Å away from it. At a charge of +1, with one unpaired electron and 60% of the atoms' spin on two S and one Se, it has 1 S at 1.96 Å, and one S atom has moved 0.9 Å away from it. At a charge of +2, it has 1 S at 1.96 Å, and one S atom has moved 0.8 Å away from it.", "At a charge of −2 it or the atoms near it can rearrange, but the best such structure that was found misses being stable by 0.12 eV where it comes nearest: it has 4 Mg at 2.34 Å.", "These energies put the crystal 13 meV per atom above its competing phases of other formulas, which is within the functional's error, so it is taken as level with them, which narrows the chemical potentials' range or fixes them. From its element at 0 K, whatever else that would form, it costs 0.44 eV less.", "At a charge of +1 the defect can capture an electron from the conduction-band bottom, which frees 2.71 eV. The atoms then rearrange, by 27.7 amu^½ Å in mass-weighted distance, and give 0.33 eV to phonons, so the emission peaks at 2.38 eV. Of that relaxation, 0.21 eV is the correction for the cell's size, mostly for the ions' polarisation beyond it. The motion and its forces are only those within the cell. An atom moves by 1.5 Å or more, so that distance is too long if a like site lies nearer. By the forces that set off that motion, the phonons' mean energy is 62 meV, and so the Huang–Rhys factor is 5.3. That makes the band 0.34 eV wide at half its height in the cold, and 0.37 eV at 300 K. The two states' parabolas cross 4.3 eV up, which is the classical barrier to capture without light. Any error in HSE06's gap passes into these energies. One pair of parabolas doesn't describe so long a move, so the phonons' energy, the Huang–Rhys factor and the barrier can't be trusted. In our tests in GaN, this method's emission peaks were 0.15 to 0.9 eV too low.", "That near the valence-band top, and at so high a charge, (+2/+1) may not lie in the gap at all, given the error of the correction for the cell's size.", "The level (+2/+1) lies inside r²SCAN's own valence band, and would leave the gap if it moved with that edge to HSE06's. Each charge's spin was chosen at a k-point that splits degenerate levels, and in PBEsol unless another came close there, so a higher one may be the true one. Only its likeliest places were calculated, so a lower one may have been missed. Only the nearest neighbours are listed, so longer bonds may be left out. HSE06 often makes so wide a gap too narrow, by a few tenths of an eV or, in the widest, by over 2 eV, so levels may lie further from one edge or both than is given, and one just inside the true gap may be missed. The edges' error also passes into the formation energies of charged states, and of those with a shallow or localised carrier."]}, "run_times": {"this_property": ["Our DFT code, r²SCAN single point (10 atoms, 49 k-points): 6 s on 4 vCPUs (AMD EPYC).", "Our DFT code, HSE06 single point with band energies (10 atoms, 25 k-points, bands at 4 k-points): 22 s on 16 vCPUs (AMD EPYC).", "Our DFT code, r²SCAN single point with band energies (10 atoms, 144 k-points, bands at 4 k-points): 6 s on 4 vCPUs (AMD EPYC).", "Our DFT code, r²SCAN DFPT Γ-point phonons, permittivity and Born charges with their ground state (10 atoms, 49 k-points, further k-points of its own for the field's response): 23 s on 16 vCPUs (Intel Xeon).", "pydefect, finite-size charge corrections, 23 runs: 2 to 6 s each on 4 vCPUs (AMD EPYC), summing to 71 s.", "Its runs, timed or not, include those on the perfect crystal, and any on an element, but not those behind its hull of competing phases."]}}